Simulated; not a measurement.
{"formula": "RaGdSi4N7", "space_group": "P6_3mc", "property": "electric field gradients and quadrupole couplings", "method": {"name": "r²SCAN", "program": "dft", "known_error": "In our tests on 74 crystals, none a known magnet or with a U, 83 quadrupole couplings lay typically 10% from the measured ones, but small ones can be far off, and in four salts with nearly degenerate d orbitals Fe's Mössbauer splittings were mostly 1.6 to 3 times too large."}, "notes": ["The gradients are for atoms at rest. Vzz is the tensor's principal value of largest size. A coupling is the size of eQVzz/h, for the isotope's tabulated quadrupole moment Q (Stone, IAEA, INDC(NDS)-0833, 2021). A site's number counts its element's sites in the structure's order.", "Spin–orbit coupling is left out, which can move the gradients at and beside Gd. In our tests it moved some heavy elements' by next to nothing, and Bi's in Bi₂Se₃ by over half.", "The gradient at Gd is less sure than the known error says: in our tests on three metals, Gd's was 0.4 to 1.6 times the measured one.", "We haven't compared a gradient at Ra with measurement, so the known error doesn't cover it.", "The gradients are those of the magnetic state, whose order, uneven filling of the orbitals or slight distortion can give a site a gradient or an asymmetry that the structure's symmetry forbids. Where it makes a site's atoms differ, the largest is given. An NQR line leaves out the hyperfine field of that order, which would split it.", "The remaining notes are on the crystal's structure and ground state.", "Nearly all the compounds of Ra from which the hull is built are copies of like elements' compounds, so a missing competing phase is likelier than usual.", "The gap in r²SCAN is typically 20 to 30% too narrow, by our tests.", "r²SCAN can choose the wrong magnetic order, or give one to a crystal that really has none."], "caution": "The crystal's structure or ground state is in some doubt; see the notes after the results.", "values": {"sites": {"Ra": {"Vzz_1e21_V_per_m2": -0.46, "asymmetry": 0.0}, "Gd": {"Vzz_1e21_V_per_m2": -3.49, "asymmetry": 0.0, "isotope": "155Gd", "quadrupole_coupling_size_MHz": 107, "highest_NQR_line_MHz": 53.7}, "Si1": {"Vzz_1e21_V_per_m2": 4.09, "asymmetry": 0.0}, "Si2": {"Vzz_1e21_V_per_m2": 5.9, "asymmetry": 0.31}, "N1": {"Vzz_1e21_V_per_m2": -0.6, "asymmetry": 0.0, "Vzz_axis": "along c (towards a neighbouring Si)", "isotope": "14N", "quadrupole_coupling_size_MHz": 0.297, "highest_NQR_line_MHz": 0.223}, "N2": {"Vzz_1e21_V_per_m2": 3.12, "asymmetry": 0.26, "Vzz_axis": "at 48° to its shortest bond (to Si)", "isotope": "14N", "quadrupole_coupling_size_MHz": 1.54, "highest_NQR_line_MHz": 1.25}, "N3": {"Vzz_1e21_V_per_m2": 3.84, "asymmetry": 0.27, "Vzz_axis": "at right angles to c", "isotope": "14N", "quadrupole_coupling_size_MHz": 1.9, "highest_NQR_line_MHz": 1.55}}}, "structure": {"cell": {"a": 6.117, "c": 9.965}, "sites": [["Ra", "2b", "1/3", "2/3", 0], ["Gd", "2b", "1/3", "2/3", 0.3739], ["Si", "2a", 0, 0, 0.4539], ["Si", "6c", 0.1747, 0.8253, 0.6838], ["N", "2a", 0, 0, 0.2631], ["N", "6c", 0.1511, 0.8489, 0.5137], ["N", "6c", 0.4861, 0.5139, 0.735]], "relaxed_in": "r²SCAN", "starting_structure": "a guess, made by putting other elements into another crystal's structure, with its cell estimated from like compounds, by learned potentials and a fit to DFT's volumes"}, "ground_state": {"method": "r²SCAN", "program": "dft", "energy_above_hull_meV_per_atom": 17, "magnetic_order": "ferromagnetic", "kind_of_order_is_decided_in_this_method": false}, "notes_on_the_results": {"notes": ["By Löwdin's projections, N1's p orbital along the axis of Vzz holds 1.46 electrons, and the two across it 1.46 each on average; N2's p orbital along the axis of Vzz holds 1.41 electrons, and the two across it 1.56 each on average; N3's p orbital along the axis of Vzz holds 1.39 electrons, and the two across it 1.56 each on average. These counts move charge from anions to cations, so they compare only between sites with like neighbours, and to about 0.03 electron. In our tests an imbalance of under 0.2 electron followed the gradient poorly.", "The remaining notes are on the crystal's structure and ground state.", "The magnetic order is undecided, since the lowest states are too close to rank with confidence.", "The gap depends on the order: in r²SCAN and on the same k-points, another state, with opposed spins and no net moment, has a gap that is 0.07 eV wider."]}, "run_times": {"this_property": ["r²SCAN single point with electric field gradients (26 atoms, 144 k-points, spin-polarised): 73 s on 16 vCPUs (Intel Xeon).", "r²SCAN single point (26 atoms, 144 k-points, spin-polarised): 70 s on 16 vCPUs (Intel Xeon).", "Together these used 38 vCPU-minutes."]}}